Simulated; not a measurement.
{"formula": "La2Al2GeS8", "space_group": "Cmc2_1", "property": "second-order optical susceptibility", "method": {"name": "r²SCAN perturbation theory to third order, for the electrons at low frequency with the ions held", "program": "The DFT code, with our own scripts for the figures over directions", "known_error": "In our tests on 17 crystals with gaps over 1.5 eV in r²SCAN, a main entry was typically 15% from the one measured with infrared light and at worst 3 times it, in NaNO₂, and small entries were far rougher."}, "notes": ["The response has local fields but no excitons, and keeps r²SCAN's own gap, which is about 2.2 eV on its k-mesh, though a mesh can miss the band edges.", "d is half of χ⁽²⁾, in Voigt's notation with x, y and z along a, b and c. Symmetry, and Kleinman's at low frequency, gives the entries that aren't listed, and all change sign in the inverted crystal.", "A powder's d is Kurtz and Perry's root mean square over orientations, which ignores phase matching. The largest d is a size, without its sign.", "The remaining notes are on the crystal's structure and ground state.", "The gap in r²SCAN is typically 20 to 30% too narrow, by our tests."], "values": {"powder_d_pm_per_V": 3.1, "largest_d_with_pump_and_harmonic_polarised_alike_pm_per_V": 5.94, "light_polarised_for_that_d": "along c", "d_pm_per_V": {"d33": 5.94, "d32": 2.19, "d31": -0.5}, "refractive_indices_for_light_polarised": {"along a": 2.447, "along b": 2.466, "along c": 2.393}, "miller_ratio_pm_per_V": 0.026}, "structure": {"cell": {"a": 17.71, "b": 5.822, "c": 11.518}, "sites": [["La", "8b", 0.1381, 0.0388, 0], ["Al", "8b", 0.1937, 0.4937, 0.2923], ["Ge", "4a", 0, 0.4215, 0.726], ["S", "4a", 0, 0.2035, 0.5706], ["S", "4a", 0, 0.2334, 0.8921], ["S", "8b", 0.0919, 0.3101, 0.2235], ["S", "8b", 0.1902, 0.1327, 0.7423], ["S", "8b", 0.1916, 0.4642, 0.4835]], "relaxed_in": "r²SCAN", "starting_structure": "a guess, made by putting other elements into another crystal's structure, and relaxing or resizing it with learned potentials"}, "ground_state": {"method": "r²SCAN", "program": "dft", "energy_above_hull_meV_per_atom": 0, "magnetic_order": "none"}, "notes_on_the_results": {"notes": ["Miller's ratio is the powder's d over the cube of the mean linear susceptibility. The run bounds its own numerical error at 0.01 pm/V in an entry of d."]}, "run_times": {"this_property": ["r²SCAN DFPT Raman tensors and χ⁽²⁾ with their ground state (26 atoms, 32 k-points, 75-point k-mesh for the density and further k-points of its own for the field's response): 1.9 min on 16 vCPUs (AMD EPYC)."]}}